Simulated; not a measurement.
{"formula": "Al2Si2O7", "space_group": "C2/c", "property": "point defect", "of": {"defect": "interstitial Si"}, "method": {"name": "DD-RSH-CAM supercell at one k-point, with the atoms held where r²SCAN left them after a search in PBEsol, and corrected for its size", "program": "VASP 6.6.1, with our DFT code for the band gap and the permittivities, and pydefect 0.10.1 for the correction", "known_error": "This sort of defect wasn't checked systematically, but donors' levels deeper than 0.1 eV were 0.4 eV from measured ones on average, and anion vacancies' 0.2 eV."}, "notes": ["Charges from +4 to −2 were calculated, in a supercell of 88 atoms whose images lie 9.5 Å apart. There, at one mean-value k-point, away from Γ, VASP relaxed 26 defect structures with PBEsol, and then, with r²SCAN, the best at each charge that the defect held. A relaxation stops, often at its first step in the second functional, once it is predicted to gain under 4 meV more in the first or 8 meV in the second, and that gain is counted. One that runs out of steps may have up to 50 meV left. The size correction (after Kumagai and Oba) uses a static permittivity of 5.7 to 7.1 by axis.", "Each charge's spin was chosen at a k-point that splits degenerate levels, and in PBEsol unless another came close there, so a higher one may be the true one. Only its likeliest places were calculated, so a lower one may have been missed. Only the nearest neighbours are listed, so longer bonds may be left out.", "In our tests on nine oxides of Zn, Cd or main-group metals, DD-RSH-CAM's gap was always wider than the measured one, by 0.7 eV on average. So this gap may be too wide, and levels may lie nearer one edge or both than is given.", "The remaining notes are on the crystal's structure and ground state.", "The gap in r²SCAN is typically 20 to 30% too narrow, by our tests."], "caution": "Some of these results are doubtful; see the notes after them.", "values": {"host_band_gap_eV": 9.69, "stable_charges": [4, 2, 0, -1, -2], "transition_levels": [{"charges": "+4/+2", "above_valence_band_eV": 4.51, "below_conduction_band_eV": 5.19}, {"charges": "+2/0", "above_valence_band_eV": 6.32, "below_conduction_band_eV": 3.37}, {"charges": "0/-1", "above_valence_band_eV": 6.93, "below_conduction_band_eV": 2.76}, {"charges": "-1/-2", "above_valence_band_eV": 7.56, "below_conduction_band_eV": 2.14}]}, "structure": {"cell": {"a": 6.91, "b": 7.656, "c": 9.4, "beta": 111.5}, "sites": [["Al", "8f", 0.1753, 0.0743, 0.4782], ["Si", "8f", 0.2386, 0.2533, 0.7953], ["O", "4e", 0, 0.6817, 0.25], ["O", "8f", 0.1078, 0.0901, 0.1055], ["O", "8f", 0.2144, 0.4209, 0.106], ["O", "8f", 0.2192, 0.2685, 0.366]], "relaxed_in": "r²SCAN", "starting_structure": "a calculated one from the Materials Project"}, "ground_state": {"method": "r²SCAN", "program": "our DFT code", "energy_above_hull_meV_per_atom": 8, "magnetic_order": "none"}, "notes_on_the_results": {"notes": ["VASP then ran DD-RSH-CAM on eight of the defect's structures and on the perfect cell, with the atoms held. Those are the states that were stable in r²SCAN or might become so, and the hybrid hasn't tested any other charge. The valence-band top is the perfect cell's highest level, moved by r²SCAN's step from its k-point to the true top, and the gap of 9.7 eV is DD-RSH-CAM's by our DFT code. DD-RSH-CAM's share of exact exchange falls from 100% at short range to 37% at long range, which is the inverse of the crystal's electronic permittivity, and is half way between at 0.3 Å.", "As the Fermi level rises through the gap, the defect's charge goes from +4 to +2, then 0, then −1, then −2. (+4/+2) lies 4.51 eV above the valence-band top and 5.19 eV below the conduction-band bottom. It takes more than one electron at once (negative U), and there the charge +3 lies 0.85 eV higher. (+2/0) lies 6.32 eV above the valence-band top and 3.37 eV below the conduction-band bottom. It takes more than one electron at once (negative U), and there the charge +1 lies 0.67 eV higher. (0/−1) lies 6.93 eV above the valence-band top and 2.76 eV below the conduction-band bottom. (−1/−2) lies 7.56 eV above the valence-band top and 2.14 eV below the conduction-band bottom.", "Counting from the valence-band top, the study from r²SCAN's energies, in HSE06's gap of 7.2 eV, has (+4/+3) at 2.84 eV; (+3/+2) unsettled at 3.33 eV; (+2/0) at 4.50 eV; (0/−1) at 4.98 eV; (−1/−2) at 5.86 eV. That puts (+4/+3) 4.35 eV, (+2/0) 2.68 eV, (0/−1) 2.20 eV and (−1/−2) 1.33 eV below HSE06's conduction-band bottom. That study's energy at a charge of +3 isn't plain r²SCAN's, whose self-interaction tends to spread a carrier. The trapped electron's energy is taken from its orbital, as calculated in the same structure without that carrier. Not all of that study's levels are settled.", "At a charge of +2, it has 3 O at 1.61 to 1.80 Å, and one O atom has moved 0.8 Å off its site. At a charge of 0, it has 1 O at 1.58 Å, and one O atom has moved 1.7 Å off its site. At a charge of +4, it has 6 O at 1.71 to 1.90 Å, and 2 Al atoms have moved 1.3 Å away from it. At a charge of −1, with one unpaired electron and 51% of the atoms' spin on one Si, it has 1 O at 1.62 Å, and one O atom has moved 2.0 Å off its site. At a charge of −2, it has 1 O at 1.69 Å, and one O atom has moved 2.0 Å off its site.", "At a charge of +2, DD-RSH-CAM leaves a force of 1.0 eV/Å, net of any in the perfect cell, on an atom, so that state might gain up to some tenths of an eV by relaxing. With self-interaction taken out, the study in r²SCAN traps an electron 4.35 eV from the conduction-band bottom, at a charge of +3. Methods can differ by half an eV or more on such a carrier, even on one structure.", "At a charge of +4 at least one starting structure didn't settle, or rearranged the whole cell, and is left out."]}, "run_times": {"this_property": ["Our DFT code, r²SCAN DFPT permittivity and Born charges with their ground state (22 atoms, 45 k-points, further k-points of its own for the field's response): 3 s on one H100 GPU.", "Our DFT code, RPA@r²SCAN dielectric matrix at one q-point with its ground state (22 atoms, 3 k-points, 965 empty bands, 150 eV screening cutoff): 20 s on 16 vCPUs (AMD EPYC).", "Our DFT code, DD-RSH-CAM single point (22 atoms, 30 k-points): 30 s on 16 vCPUs (AMD EPYC).", "Our DFT code, r²SCAN single point (22 atoms, 45 k-points): 8 s on 4 vCPUs (AMD EPYC).", "Our DFT code, HSE06 single point (22 atoms, 30 k-points): 32 s on 16 vCPUs (AMD EPYC).", "Our DFT code, r²SCAN single point with band energies (22 atoms, 108 k-points, bands at 4 k-points): 6 s on 16 vCPUs (AMD EPYC).", "Our DFT code, r²SCAN DFPT Γ-point phonons, permittivity and Born charges with their ground state (22 atoms, 45 k-points, further k-points of its own for the field's response): 4 s on one H100 GPU.", "pydefect, finite-size charge corrections, 39 runs: 2 to 4 s each on 4 vCPUs, summing to 1.7 min.", "Its runs, timed or not, include those on the perfect crystal, and the semilocal search for the defect's structures."]}}